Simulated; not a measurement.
{"formula": "Mg3Pd2AuIn3", "space_group": "P-62m", "property": "optical response and colour of a metal", "method": {"name": "r²SCAN", "program": "dft", "known_error": "In our tests on 21 metals, its reflectance near 633 nm missed the measured one by 4 percentage points in the median, but by 19 to 28 in copper, TiN and AuAl₂, and in an earlier test by 38 in VN."}, "notes": ["The spectrum is that of independent particles, without local fields or spin–orbit coupling. The free electrons' damping isn't calculated, but taken as 0.1 eV. The transitions between bands are smeared by 0.1 eV, and their lifetimes, which would smooth peaks and dips, are left out.", "A reflectance is a flat surface's at normal incidence, and the colour is that of its mirror reflection in daylight. They and ε are means over polarisations. The film is free-standing and has that mean ε, and the sunlight is AM1.5G. The sphere is far smaller than the wavelength, and a value for a range is a mean over photon energy.", "The lowest plasmon is taken as the first energy at which ε₁ rises through zero with an ε₂ under 2, or under 5 if that zero is sharp. The strongest peak of energy loss can lie far higher. Over 8 eV ε₁ often grazes zero, so the plasmon can be many eV wide, and another zero could have counted. Its energy hasn't been tested against measurement."], "values": {"unscreened_plasma_energy_of_free_electrons_eV": 5.24, "least_unscreened_plasma_energy_over_polarisations_eV": 5.18, "polarisation_of_plasmon_and_onset": "none, as they are those of the mean ε", "lowest_plasmon_eV": 11.26, "interband_onset_eV": null, "reflectance_percent": {"450 nm": 64, "550 nm": 65, "633 nm": 68, "650 nm": 68}, "permittivity_at_633_nm": {"ε1": -14, "ε2": 22}, "interband_ε2": {"0.5 eV": 60, "0.75 eV": 70, "1 eV": 42, "1.25 eV": 49, "1.5 eV": 32, "2 eV": 20, "3 eV": 11, "5 eV": 4.9}, "plasmonic_quality_−ε1/ε2_at_633_nm": 0.62, "colour_CIELAB": {"L*": 84, "a*": 2, "b*": 2, "C*": 3}, "sunlight_absorbed_by_an_opaque_piece_percent": 31, "daylight_through_a_10_nm_film_percent": 23, "width_of_hyperbolic_range_eV": 0.0, "absorption_of_a_small_sphere_in_water_um2_per_um3": {"400 to 700 nm": 15, "700 to 1350 nm": 3.6}, "mean_interband_ε2_from_800_to_2500_nm": 52}, "structure": {"cell": {"a": 7.682, "c": 3.287}, "sites": [["Mg", "3f", 0.2819, 0, 0], ["Pd", "2c", "1/3", "2/3", 0], ["Au", "1b", 0, 0, 0.5], ["In", "3g", 0.6177, 0, 0.5]], "relaxed_in": "r²SCAN", "starting_structure": "a calculated one from the Alexandria database"}, "ground_state": {"method": "r²SCAN", "program": "dft", "energy_above_hull_meV_per_atom": 26, "magnetic_order": "none"}, "notes_on_the_results": {"notes": ["The free electrons' plasma energy is 5.24 eV (5.3 across c and 5.2 along c). With the transitions between bands, the lowest plasmon lies at 11.26 eV, where the mean ε₁ rises through zero and ε₂, with the free electrons' part, is 1.1.", "Up to 8 eV, the mean ε₂ of the transitions between bands has a local peak of 70 at 0.7 eV. It is already over 1 at 0.3 eV, the lowest energy that is looked at, so no onset is given. A clear window, in which it stays under 1 just above the plasmon, is looked for only where the plasmon lies under 5 eV.", "At 633 nm, by axis, ε is −9.2 + 20i across c and −23 + 25i along c. Depending on the polarisation, it reflects 64% across c and 76% along c, a contrast of 12 points.", "The absorption of a small sphere of it in water has no strong, clear peak between 0.5 and 5 eV, but rises to 110 μm² per μm³ by 5 eV. The sphere's plasmon needs ε₁ near −3.5 and a small ε₂."]}, "run_times": {"this_property": ["r²SCAN single point with independent-particle optics (9 atoms, 468 k-points, 123 bands, k·p interpolation between the k-points): 97 s on 4 vCPUs (Intel Xeon)."]}}